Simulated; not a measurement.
{"formula": "MnFe3", "space_group": "P6_3/mmc", "property": "orbital make-up of the electronic states", "method": {"name": "r²SCAN, with Löwdin's projections of the states", "program": "our DFT code", "known_error": "In our tests on 61 crystals, our DFT code and VASP agreed within 0.05 eV on a centre and 1 point on a share nine times in ten, but another choice of orbitals often changes a share by 10 to 60% of itself, and typically moves a centre by 0.1 eV, or by 0.3 for an early metal's d and 0.7 for a metal's p."}, "notes": ["Our DFT code projects the states on free atoms' orbitals, made orthogonal by Löwdin's method, and our own script averages over energy, so counts and shares are approximate.", "A shell's centre is the mean energy of the middle 80% of its filled states, over all its element's atoms, and its marks are the means around their 10% and 90% points. Its count includes its share of the bonds, so a formally empty shell has one too.", "Energies are from the Fermi level, and states are counted down to −12 eV. A shell may have gaps between its marks, so its centre is a mean and needn't be a level. Weight in a distant band can pull a mark far out, and the centre too.", "Densities of states are of both spins, and are converged to about 5%, except beside narrow peaks and in dips. Those at the Fermi level are averaged over about 0.1 eV, so beside a steep edge they take in its tail.", "The rest of the states lies in shells that aren't named, such as most elements' outer s, or in no orbital, as between the atoms. Most metals' empty p shells aren't projected on, so their neighbours' counts and shares take in part of that weight.", "The remaining notes are on the crystal's structure and ground state.", "r²SCAN puts the magnetic metals Cr, Fe and Co too low in energy beside many of their compounds, so one that has been made can seem unstable, most of all where that element is among its competing phases.", "r²SCAN can give a metal moments that are too large, or that the real one lacks, and can choose the wrong order."], "caution": "The crystal's structure or ground state is in some doubt; see the notes after the results.", "structure": {"cell": {"a": 5.168, "c": 4.175}, "sites": [["Mn", "2c", "1/3", "2/3", 0.25], ["Fe", "6h", 0.8414, 0.6828, 0.25]], "relaxed_in": "r²SCAN", "starting_structure": "a calculated one from the Open Quantum Materials Database"}, "values": {"filled_shells": {"Mn 3d": {"electrons_per_atom": 5.5, "centre_eV": -3.51, "lower_mark_eV": -4.8, "upper_mark_eV": -1.1}, "Fe 3d": {"electrons_per_atom": 6.8, "centre_eV": -2.43, "lower_mark_eV": -4.4, "upper_mark_eV": -0.6}}, "states_at_the_fermi_level_per_eV_per_atom": 0.86, "mean_states_per_eV_per_atom_in_ranges_from_the_fermi_level": {"−1.5 to 0 eV": 1.3, "−0.3 to 0 eV": 1.01, "0 to 0.3 eV": 0.68, "0 to 1.5 eV": 0.83}, "shares_at_the_fermi_level_percent": {"Fe 3d": 75, "Mn 3d": 8, "the rest": 16}, "states_at_the_fermi_level_per_eV_per_atom_of_its_element": {"Mn 3d": 0.29, "Fe 3d": 0.86}}, "ground_state": {"method": "r²SCAN", "program": "our DFT code", "energy_above_hull_meV_per_atom": 164, "magnetic_order": "ferrimagnetic"}, "notes_on_the_results": {"notes": ["Within 1.5 eV of the Fermi level the density of states, per eV and atom and averaged over about 0.1 eV, is highest (1.74) at −0.95 eV. Within 1.5 eV of the Fermi level it is lowest (0.43) at +0.35 eV.", "The remaining notes are on the crystal's structure and ground state.", "Another structure of this formula, one from the Materials Project in space group P4/mmm, lies 85 meV per atom below the crystal."]}, "run_times": {"this_property": ["Our DFT code, r²SCAN single point with density of states (8 atoms, 576 k-points, 3,600-point k-mesh for the density of states, spin-polarised): 25 s on 16 vCPUs (AMD EPYC)."]}}